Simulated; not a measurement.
{"formula": "C9H20Cl2O4Ti", "space_group": "P-1", "property": "Bader charges", "method": {"name": "r²SCAN+rVV10, with Bader's analysis of the density", "program": "our DFT code", "known_error": "In our tests on over 100 crystals, our DFT code's and VASP's mean charges of an element differed by 0.01 e in the median, and by about 0.3 e at most, in perchlorates, where our DFT code's match a calculation with all the electrons."}, "notes": ["Sites are numbered by element in the order of the structure's list, and are given only where an element's atoms differ by 0.05 e or more.", "A Bader charge is not an oxidation state: in a salt it's usually smaller, and in an alloy it also counts how the atoms share the space.", "Our own script averages the atoms' charges, and gives any maximum of the density on a bond between two like atoms of a non-metal or metalloid to those atoms.", "The remaining notes are on the crystal's structure and ground state.", "In a crystal of molecules, the gap in r²SCAN+rVV10 was typically 35 to 45% narrower than by G₀W₀ in our tests."], "structure": {"cell": {"a": 7.694, "b": 9.483, "c": 10.407, "alpha": 71.59, "beta": 81.88, "gamma": 68.04}, "sites": [["Ti", "2i", 0.0789, 0.1215, 0.3911], ["H", "2i", 0.0744, 0.7156, 0.3736], ["H", "2i", 0.082, 0.1267, 0.9186], ["H", "2i", 0.0697, 0.6298, 0.9641], ["H", "2i", 0.1203, 0.8868, 0.8835], ["H", "2i", 0.1395, 0.8639, 0.2435], ["H", "2i", 0.1242, 0.2843, 0.7887], ["H", "2i", 0.1478, 0.4724, 0.1137], ["H", "2i", 0.2492, 0.7061, 0.7461], ["H", "2i", 0.2517, 0.3809, 0.9039], ["H", "2i", 0.2646, 0.6103, 0.0505], ["H", "2i", 0.2759, 0.2444, 0.5809], ["H", "2i", 0.3142, 0.1117, 0.8633], ["H", "2i", 0.3548, 0.85, 0.8174], ["H", "2i", 0.3371, 0.4968, 0.4527], ["H", "2i", 0.3555, 0.3783, 0.3467], ["H", "2i", 0.3752, 0.6451, 0.2128], ["H", "2i", 0.4411, 0.0481, 0.6383], ["H", "2i", 0.4439, 0.3501, 0.9986], ["H", "2i", 0.4215, 0.3999, 0.698], ["H", "2i", 0.4492, 0.6588, 0.5587], ["C", "2i", 0.042, 0.8434, 0.3285], ["C", "2i", 0.1583, 0.0807, 0.7222], ["C", "2i", 0.1703, 0.1554, 0.8296], ["C", "2i", 0.2069, 0.9039, 0.7907], ["C", "2i", 0.1936, 0.5451, 0.0214], ["C", "2i", 0.2965, 0.1177, 0.607], ["C", "2i", 0.3242, 0.4409, 0.9392], ["C", "2i", 0.4312, 0.434, 0.3839], ["C", "2i", 0.4947, 0.5479, 0.2676], ["O", "2i", 0.0728, 0.9052, 0.4288], ["O", "2i", 0.1757, 0.8215, 0.7066], ["O", "2i", 0.2688, 0.0869, 0.4894], ["O", "2i", 0.394, 0.5376, 0.8243], ["Cl", "2i", 0.0324, 0.6049, 0.6424], ["Cl", "2i", 0.2453, 0.111, 0.1885]], "relaxed_in": "r²SCAN+rVV10", "starting_structure": "a measured one from the Crystallography Open Database"}, "values": {"mean_charges_e": {"Ti": 2.25, "H": 0.06, "C": 0.26, "O": -1.15, "Cl": -0.64}, "charges_of_unlike_sites_e": {"H1": 0.06, "H2": 0.01, "H3": 0.02, "H4": 0.02, "H5": 0.04, "H6": 0.04, "H7": 0.06, "H8": 0.65, "H9": 0.03, "H10": 0.0, "H11": 0.04, "H12": 0.03, "H13": 0.05, "H14": 0.03, "H15": 0.04, "H16": 0.0, "H17": 0.07, "H18": 0.02, "H19": 0.02, "H20": 0.03, "C1": 0.45, "C2": 0.07, "C3": -0.04, "C4": 0.46, "C5": -0.02, "C6": 0.5, "C7": 0.48, "C8": -0.03, "C9": 0.48, "O1": -1.17, "O2": -1.22, "O3": -1.08, "O4": -1.13}, "mean_basin_volumes_Å3": {"Ti": 7.5, "H": 6.4, "C": 8.0, "O": 12.9, "Cl": 31.9}}, "ground_state": {"method": "r²SCAN+rVV10", "program": "our DFT code", "energy_above_hull_meV_per_atom": 107, "magnetic_order": "none"}, "notes_on_the_results": {"notes": ["The basins leave out 4% of the cell, where the density is under 0.001 electrons per bohr³.", "The remaining notes are on the crystal's structure and ground state.", "Its volume ends 5% smaller than in the measured structure from which it began. The calculation leaves out thermal and zero-point expansion."]}, "run_times": {"this_property": ["Our DFT code, r²SCAN+rVV10 single point with Bader charges (72 atoms, 60 k-points): 40 s on 16 vCPUs (AMD EPYC)."]}}